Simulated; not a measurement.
{"formula": "Pd3CuBe2", "space_group": "P4/mmm", "property": "orbital make-up of the electronic states", "method": {"name": "r²SCAN, with Löwdin's projections of the states", "program": "our DFT code", "known_error": "In our tests on 61 crystals, our DFT code and VASP agreed within 0.05 eV on a centre and 1 point on a share nine times in ten, but another choice of orbitals often changes a share by 10 to 60% of itself, and typically moves a centre by 0.1 eV, or by 0.3 for an early metal's d and 0.7 for a metal's p."}, "notes": ["Our DFT code projects the states on free atoms' orbitals, made orthogonal by Löwdin's method, and our own script averages over energy, so counts and shares are approximate.", "A shell's centre is the mean energy of the middle 80% of its filled states, over all its element's atoms, and its marks are the means around their 10% and 90% points. Its count includes its share of the bonds, so a formally empty shell has one too.", "Energies are from the Fermi level, and states are counted down to −12 eV. A shell may have gaps between its marks, so its centre is a mean and needn't be a level. Weight in a distant band can pull a mark far out, and the centre too.", "Densities of states are of both spins, and are converged to about 5%, except beside narrow peaks and in dips. Those at the Fermi level are averaged over about 0.1 eV, so beside a steep edge they take in its tail."], "caution": "Some of these results are doubtful; see the notes after them.", "structure": {"cell": {"a": 2.793, "c": 9.085}, "sites": [["Pd", "1a", 0, 0, 0], ["Pd", "2g", 0, 0, 0.3084], ["Cu", "1d", 0.5, 0.5, 0.5], ["Be", "2h", 0.5, 0.5, 0.1618]], "relaxed_in": "r²SCAN", "starting_structure": "a calculated one from the Open Quantum Materials Database"}, "values": {"filled_shells": {"Pd 4d": {"electrons_per_atom": 9.3, "centre_eV": -3.7, "lower_mark_eV": -5.7, "upper_mark_eV": -1.6}, "Cu 3d": {"electrons_per_atom": 9.8, "centre_eV": -2.31, "lower_mark_eV": -4.1, "upper_mark_eV": -1.2}}, "states_at_the_fermi_level_per_eV_per_atom": 0.23, "mean_states_per_eV_per_atom_in_ranges_from_the_fermi_level": {"−1.5 to 0 eV": 0.6, "−0.3 to 0 eV": 0.21, "0 to 0.3 eV": 0.24, "0 to 1.5 eV": 0.28}, "shares_at_the_fermi_level_percent": {"Pd 4d": 36, "Cu 3d": 9, "the rest": 55}, "states_at_the_fermi_level_per_eV_per_atom_of_its_element": {"Pd 4d": 0.16, "Cu 3d": 0.13}}, "ground_state": {"method": "r²SCAN", "program": "our DFT code", "energy_above_hull_meV_per_atom": 0, "magnetic_order": "none"}, "notes_on_the_results": {"notes": ["Within 1.5 eV of the Fermi level the density of states, per eV and atom and averaged over about 0.1 eV, is highest (1.64) at −1.30 eV. Within 1.5 eV of the Fermi level it is lowest (0.19) at −0.35 eV.", "The rest of the states lies in shells that aren't named, such as most elements' outer s, or in no orbital, as between the atoms. At the Fermi level it is so large that the named shells are a poor description. Most metals' empty p shells aren't projected on, so their neighbours' counts and shares take in part of that weight."]}, "run_times": {"this_property": ["Our DFT code, r²SCAN single point with density of states (6 atoms, 676 k-points, 4,232-point k-mesh for the density of states): 39 s on 4 vCPUs (Intel Xeon)."]}}